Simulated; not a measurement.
{"formula": "Ag3CuS2", "space_group": "I4_1/amd", "property": "Bader charges", "method": {"name": "r²SCAN, with Bader's analysis of the density", "program": "our DFT code", "known_error": "In our tests on over 100 crystals, our DFT code's and VASP's mean charges of an element differed by 0.01 e in the median, and by about 0.3 e at most, in perchlorates, where our DFT code's match a calculation with all the electrons."}, "notes": ["Sites are numbered by element in the order of the structure's list, and are given only where an element's atoms differ by 0.05 e or more.", "A Bader charge is not an oxidation state: in a salt it's usually smaller, and in an alloy it also counts how the atoms share the space.", "Our own script averages the atoms' charges, and gives any maximum of the density on a bond between two like atoms of a non-metal or metalloid to those atoms.", "The remaining notes are on the crystal's structure and ground state.", "A real form can lie above another if it is made at high pressure or temperature. DFT can also misrank two forms, as r²SCAN puts rutile above anatase, and hcp Co above bcc.", "r²SCAN puts Cu's and Ag's filled d levels too high, so such a compound's gap is typically 0.6 to 1.1 eV too narrow, and can close."], "caution": "The crystal's structure or ground state is in some doubt; see the notes after the results.", "values": {"mean_charges_e": {"Ag": 0.39, "Cu": 0.38, "S": -0.77}, "charges_of_unlike_sites_e": {"Ag1": 0.46, "Ag2": 0.35}, "mean_basin_volumes_Å3": {"Ag": 18.2, "Cu": 14.6, "S": 20.4}}, "structure": {"origin_choice": 2, "cell": {"a": 8.537, "c": 12.064}, "sites": [["Ag", "8c", 0, 0, 0], ["Ag", "16g", 0.3153, 0.5653, 0.875], ["Cu", "8e", 0, 0.25, 0.2245], ["S", "16h", 0, -0.0023, 0.2131]], "relaxed_in": "r²SCAN", "starting_structure": "a measured one from the Crystallography Open Database"}, "ground_state": {"method": "r²SCAN", "program": "our DFT code", "energy_above_hull_meV_per_atom": 31, "magnetic_order": "none"}, "notes_on_the_results": {"notes": ["The remaining notes are on the crystal's structure and ground state.", "Another structure of this formula, one from the Materials Project in space group I4_1/a, lies 19 meV per atom below the crystal."]}, "run_times": {"this_property": ["Our DFT code, r²SCAN single point with Bader charges (24 atoms, 5×5×5 k-mesh): 64 s on 4 vCPUs (AMD EPYC)."]}}